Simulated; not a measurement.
{"formula": "CuPS4", "space_group": "C2/c", "property": "lattice thermal conductivity", "of": {"temperature_K": 300}, "method": {"name": "the phonons' Boltzmann equation with three-phonon, four-phonon and isotope scattering, and wave-like tunnelling between branches, on forces from r²SCAN+rVV10", "program": "The DFT code, phono3py 4.13 and FourPhonon 1.3, with our own scripts for the force constants", "known_error": "In our test of r²SCAN+rVV10 near 300 K on 14 crystals of layers or chains, and none of molecules, it was typically a factor of 1.4 from the measured value, and mostly too high."}, "notes": ["The crystal is taken as perfectly ordered, and any mixing of its elements on one kind of site, as in a solid solution, would usually lower the conductivity, and greatly if their masses differ widely.", "The conductivity is a mean over directions, for the perfect lattice as it is at 0 K, whether or not that survives to this temperature.", "The force constants were fitted to the forces in 118 randomly displaced supercells, with Born charges found by perturbation theory with r²SCAN.", "Across weak bonds the value is the least sure: in three layered crystals, other random supercells moved it by 11 to 24%, and the ratio of the best direction to the worst by up to 37%.", "The strongest bonds set the cubic forces' share, which says little of a loosely held atom.", "The carriers' medians are weighted by the heat that each mode carries, and that of the free path needn't be the product of the other two. These medians follow whichever modes still carry the heat, so more scattering can raise them.", "The carriers' speed along a direction is only its part that way, and the figures that name no direction are of the mean.", "Branches are counted from the lowest at each wavevector.", "The phonons' mesh has 770 wavevectors, and a listed mode's share of the heat is that of all its equivalent wavevectors together. The modes nearest Γ also stand for the longer waves that the mesh misses, so their shares, and those of the lowest frequencies, depend on the mesh. The four-phonon rates are sampled at random, so the lifetime and share of a mode that is scattered mostly that way can be far off.", "Tunnelling between branches is in the conductivity, and is left out of the shares of the heat and of the medians.", "An element's sites are numbered in the order in which the structure lists them.", "Wavevectors q are in the reciprocal axes of the conventional cell.", "The remaining notes are on the crystal's structure and ground state.", "r²SCAN+rVV10 puts Cu's and Ag's filled d levels too high, so such a compound's gap is typically 0.6 to 1.1 eV too narrow, and can close."], "caution": "Some of these results are doubtful; see the notes after them.", "structure": {"cell": {"a": 12.118, "b": 8.934, "c": 5.573, "beta": 106.93}, "sites": [["Cu", "4c", 0.25, 0.25, 0], ["P", "4e", 0, 0.7483, 0.25], ["S", "8f", 0.0986, 0.3687, 0.0508], ["S", "8f", 0.1305, 0.1342, 0.6752]], "relaxed_in": "r²SCAN+rVV10", "starting_structure": "a calculated one from the Alexandria database"}, "values": {"conductivity_W_per_m_K": 2.6, "conductivity_by_axis_W_per_m_K": {"a": 5.6, "b": 0.47, "c": 0.67}, "principal_conductivities_W_per_m_K": [0.46, 0.47, 6.9], "isotopically_pure_conductivity_W_per_m_K": 2.6, "conductivity_in_100_nm_grains_W_per_m_K": 2.3, "conductivity_by_axis_within_one_100_nm_grain_W_per_m_K": {"a": 4.8, "b": 0.44, "c": 0.6}, "frequency_below_which_heat_is_carried_in_100_nm_grains_cm-1": {"50%": 89, "90%": 221}, "percent_of_heat_by_the_lowest_three_branches_in_100_nm_grains": 39, "lattice_thermal_diffusivity_mm2_per_s": 1.8, "isochoric_heat_capacity_MJ_per_m3_K": 1.46, "heat_carriers": {"median_free_path_nm": 11, "median_speed_km_per_s": 4.0, "median_lifetime_ps": 2.6, "percent_of_heat_capacity_that_carries_half_the_heat": 3.1}, "heat_carriers_along_the_best_direction": {"median_speed_km_per_s": 4.4, "median_lifetime_ps": 2.6, "percent_of_heat_capacity_that_carries_half_the_heat": 2.3}, "heat_carriers_along_the_worst_direction": {"median_speed_km_per_s": 1.2, "median_lifetime_ps": 3.6, "percent_of_heat_capacity_that_carries_half_the_heat": 0.84}, "frequency_below_which_heat_is_carried_cm-1": {"50%": 78, "90%": 219}, "percent_of_heat_by_frequency_cm-1": {"0 to 25": 21, "25 to 50": 22, "50 to 75": 6, "75 to 100": 8, "100 to 125": 4, "125 to 150": 12, "150 to 175": 9, "175 to 200": 1, "200 to 225": 9, "225 to 250": 6, "over 250": 2}, "percent_of_heat_by_branch": {"1": 14, "2": 13, "3": 17, "4": 2, "5": 2, "6": 1, "7 to 36": 52}, "modes_that_carry_the_most_heat": [{"branch": 3, "at": "q = (0, 0, 1/11)", "equivalent_wavevectors": 2, "frequency_cm-1": 19, "speed_km_per_s": 6.7, "lifetime_ps": 24, "percent_of_heat": 3.3}, {"branch": 3, "at": "q = (1/5, 0, −1/11)", "equivalent_wavevectors": 2, "frequency_cm-1": 26, "speed_km_per_s": 7.1, "lifetime_ps": 13, "percent_of_heat": 2.1}, {"branch": 3, "at": "q = (1/5, 1/7, −1/11)", "equivalent_wavevectors": 4, "frequency_cm-1": 26, "speed_km_per_s": 6.3, "lifetime_ps": 9.4, "percent_of_heat": 1.9}, {"branch": 3, "at": "q = (1/5, 1/7, 0)", "equivalent_wavevectors": 4, "frequency_cm-1": 43, "speed_km_per_s": 7.2, "lifetime_ps": 4.5, "percent_of_heat": 1.2}, {"branch": 2, "at": "q = (0, 2/7, 1/11)", "equivalent_wavevectors": 4, "frequency_cm-1": 20, "speed_km_per_s": 6.0, "lifetime_ps": 7.7, "percent_of_heat": 1.1}, {"branch": 3, "at": "q = (0, 1/7, 2/11)", "equivalent_wavevectors": 4, "frequency_cm-1": 39, "speed_km_per_s": 6.3, "lifetime_ps": 5.8, "percent_of_heat": 0.9}, {"branch": 1, "at": "q = (0, 3/7, 1/11)", "equivalent_wavevectors": 4, "frequency_cm-1": 20, "speed_km_per_s": 5.8, "lifetime_ps": 6.6, "percent_of_heat": 0.8}, {"branch": 1, "at": "q = (0, 4/7, 1/11)", "equivalent_wavevectors": 4, "frequency_cm-1": 19, "speed_km_per_s": 6.2, "lifetime_ps": 5.3, "percent_of_heat": 0.8}], "heat_capacity_weighted_anharmonic_linewidth_percent_of_frequency": 3.9, "that_linewidth_without_four_phonon_scattering_percent": 1.9, "cubic_forces_at_classical_thermal_displacements_percent_of_harmonic": 17, "four_phonon_percent_of_heat_carrying_phonons_scattering": 24, "tunnelling_percent_of_conductivity": 8}, "ground_state": {"method": "r²SCAN+rVV10", "program": "dft", "energy_above_hull_meV_per_atom": 51, "magnetic_order": "none"}, "notes_on_the_results": {"notes": ["The direction of the lowest principal value lies 10° from c.", "The conductivity would be 43% higher without four-phonon scattering, and 8% lower in the relaxation-time approximation.", "Our own correction for the longest sound waves, which phono3py's mesh samples poorly, gives 5% of the conductivity.", "The grains' walls are taken to scatter every phonon. The conductivity in grains includes 0.21 W/(m K) of tunnelling, which was calculated again with the walls' scattering added to the modes' widths. The values by axis within one grain include tunnelling.", "Tunnelling isn't calculated again for the mean values without four-phonon scattering and with one isotope of each element, but is held at 0.21 W/(m K).", "By the fitted force constants, the lowest optical mode at Γ is 61 cm⁻¹, with 92% of its kinetic energy on S (84% on S2); and the lowest mode of the waves that double the cell, at the zone-boundary point q = (1, 0, 0), is 1 cm⁻¹, moving the atoms mostly along a, with 58% of its kinetic energy on S (34% on S2 and 23% on S1), 29% on Cu and 14% on P. Under 40 cm⁻¹ the fit can be off by tens of cm⁻¹, and can hide a weak instability. A mode can be low because its atoms are heavy, so these shares needn't show which atom is held most loosely.", "The fitted force constants give no imaginary phonon.", "Its harmonic spectrum, by frozen waves, leaves it unsettled whether any mode is imaginary. The lowest came out at 8i cm⁻¹ at the zone-boundary point q = (1, 0, 0).", "The remaining notes are on the crystal's structure and ground state.", "The crystal's relaxation began in space group P-1 with 12 atoms in the primitive cell, and ended within 0.03 Å of the higher symmetry of space group C2/c.", "Learned potentials relaxed some other structures of this formula and put them higher, and DFT didn't calculate them, so one may still be lower."]}, "run_times": {"this_property": ["Drawing of randomly displaced supercells: 2 s on 4 vCPUs (AMD EPYC).", "r²SCAN+rVV10 single point, 122 runs: from 8 s (36 atoms, 2×2×2 k-mesh) to 25 s (60 atoms, 9 k-points) on 16 vCPUs, summing to 25 min.", "r²SCAN DFPT permittivity and Born charges with their ground state (12 atoms, 80 k-points, further k-points of its own for the field's response): 27 s on 16 vCPUs (AMD EPYC).", "phono3py and FourPhonon, phonon Boltzmann transport with three-phonon scattering and randomly sampled four-phonon processes, after a fit of force constants to given forces (12 atoms, 770 three-phonon q-points): 4.9 min on 16 vCPUs (Intel Xeon).", "Together these used 8.1 vCPU-hours."]}}